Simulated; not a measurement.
{"material": "amorphous Si₄O₅N₂", "defect": "Y in place of Si", "method": "These results are calculated by density functional theory, in the hybrid HSE06 unless a key names another functional. The film is modelled by 6 periodic cells, with no surface, which were chosen from 32 for a low energy, a wide gap and few dangling bonds. First learned NEP potentials quenched them from the melt at about 4 K/ps and a chosen density, with springs against gas molecules, and the learned PET-MAD-S 1.6 annealed those. r²SCAN then aged each by keeping whichever of over 100 local disturbances lowered it, and r²SCAN+rVV10 relaxed it to zero stress. Plain r²SCAN then relaxed its atoms once more. Each site is a random Si atom of a cell. The film only relaxes about the defect, and isn't melted or annealed with it, so an impurity that was there during growth may be bonded otherwise. Our plane-wave PAW DFT code relaxed each charge at fixed volume and spin, first in r²SCAN (500 eV) from distorted starts and from the neighbouring charges' structures, and then in HSE06 (450 eV) from the best of those, at the k-point (¼, ¼, ¼), with Γ too for the band edges. Spin–orbit coupling and zero-point motion are left out. Charged cells have Kumagai and Oba's correction, and vertical levels that of Gake et al., both in our own code, with the film's dielectric constants from perturbation theory in r²SCAN, at Γ in one to three of its cells.", "known_error": "In our tests, mostly on vacancies, H and main-group guests in oxides and nitrides, a site's thermodynamic level in HSE06 moved by 0.05 eV in VASP at the same structures (root mean square), by 0.2 in a cell four times as large, and by 0.2 with 60% more starts, which moved a mean of six sites by 0.1. Most hardly moved, and a few by 1 eV or more. Those starts moved HSE06's vertical levels by 0.4 eV, and formation energies in both HSE06 and r²SCAN by 0.2, apart from two sites in Si₃N₄. Where we compared them, HSE06's gaps of such cells lay from about 1.5 eV under measured ones (SiO₂ and AlN) to about 1 over (Nb₂O₅), so whether a level near an edge is in a real film's gap isn't settled.", "check_against_measurements": "We found no measured level of an identified defect in an amorphous nitride. In HSE06, eleven vertical levels in amorphous oxides were 0.9 eV from measured absorption, photoemission and detrapping energies (root mean square), which misses our bar of 0.6, though an absorption also has the attraction that these leave out. The error in a change was 1.2 eV, against 2.1 for predicting none. HSE06's thermodynamic levels in two silicate glasses failed against redox potentials in melts: under 80% of pairs were in order, and changes were worse than predicting none. A melt compensates each charge and these cells don't, and the errors follow the defect's charge, by about 1 eV for each unit.", "warnings": ["Some of these results are doubtful; see the notes after them."], "definitions": "A level is the Fermi level at which two relaxed charges are equal in energy, whatever barrier lies between them. A vertical level keeps the atoms of its first charge, and has no attraction between electron and hole. Each method's edges are its own highest filled and lowest empty levels of the same cell with nothing added. They can be tail states, and they and the film's own traps can lie on the miscoordinated atoms that a fast quench leaves. U is the level at which a charge gains an electron less that at which it loses one. It is given only at sites where every carrier is on or beside the defect, and the spin on the Y changes in both steps with no bond between anions made or broken, so its mean needn't be the difference of the mean levels. A carrier counts as spread if under about half of it lies in a sphere of 15 atoms' volume. So small a cell can't hold a shallow, hydrogen-like state. A state with no unpaired electron is spin-restricted. Each method has its own state of each charge, which is the lowest that it found, except that one with a spread carrier has to be 0.7 eV lower to count, and one with a carrier trapped elsewhere 0.5 eV. Charges that weren't tried can be lower, as the film itself can trap further carriers. A bond is any contact within 0.45 Å of the covalent radii's sum that no third atom bridges at over 80°. Formation energies have the Fermi level at the method's own valence edge, and exchange atoms with hcp Y and Si. They leave out what the glass itself gained, where undoing the defect shows a gain. If the Y held all the change, its formal valence would be the charge plus 4. An atom's spin or share is that in its Voronoi cell.", "charges_tried": ["0", "−1"], "site": "4 of 6", "place_angstrom": [7.92, 10.36, 10.37], "bonds_of_the_Si_that_was_there_in_r2scan": "O at 1.59, O at 1.60, O at 1.60, N at 1.67 Å", "the_host_cells_atoms_by_number_of_bonds_in_r2scan": {"N": {"3": 20}, "O": {"2": 50}, "Si": {"4": 40}}, "structure_before_relaxing_made_from_the_r2scan_host": {"lattice_angstrom": [[11.634, 0.081, 0.13], [0.072, 10.887, 0.218], [0.131, 0.229, 11.407]], "positions_angstrom": {"N1": [5.5, 7.4, 11.11], "N2": [5.78, 10.94, 4.86], "N3": [0.69, 7.97, 0.64], "N4": [2.12, 9.98, 9.23], "N5": [9.8, 7.62, 12.07], "N6": [10.91, 5.09, 2.33], "N7": [3.94, 0.5, 9.6], "N8": [4.57, 8.75, 9.26], "N9": [9.28, 4.69, 0.34], "N10": [4.95, 4.87, 10.03], "N11": [6.13, 4.45, 7.3], "N12": [11.59, 7.49, 3.46], "N13": [0.51, 0.34, 4.69], "N14": [11.84, 6.14, 11.01], "N15": [1.89, 5.86, 1.93], "N16": [-0.2, 3.01, 0.3], "N17": [7.74, 4.02, 9.64], "N18": [2.92, 6.78, 10.64], "N19": [6.68, 0.52, 10.71], "N20": [10.61, 3.16, 5.19], "O21": [3.92, 6.02, 3.93], "O22": [7.98, 4.08, 4.97], "O23": [8.92, 4.46, 7.3], "O24": [6.73, 4.95, 0.52], "O25": [9.63, 2.28, 8.35], "O26": [8.79, 9.92, 0.2], "O27": [10.57, 6.12, 5.68], "O28": [1.85, 9.17, 4.85], "O29": [2.54, 2.8, 7.56], "O30": [9.46, 2.97, 2.76], "O31": [3.2, 11.35, 3.69], "O32": [6.92, 0.56, 2.13], "O33": [2.06, 4.56, 9.42], "O34": [8.93, 7.74, 4.4], "O35": [6.54, 7.03, 8.44], "O36": [5.43, 2.13, 3.46], "O37": [8.08, 1.61, 4.38], "O38": [3.67, 5.8, 7.96], "O39": [4.35, 5.2, 1.32], "O40": [0.36, 2.37, 2.86], "O41": [11.3, 8.68, 9.73], "O42": [5.16, 6.63, 6.15], "O43": [5.59, 2.44, 9.02], "O44": [0.9, 9.08, 7.18], "O45": [1.57, 0.88, 11.17], "O46": [10.46, 4.46, 9.43], "O47": [3.73, 4.32, 5.83], "O48": [0.88, 5.04, 4.41], "O49": [5.04, 1.81, 0.3], "O50": [1.63, 2.74, 5.1], "O51": [3.3, 9.46, 11.58], "O52": [7.85, 8.63, 2.26], "O53": [4.09, 7.69, 2.33], "O54": [0.49, 4.34, 7.08], "O55": [3.92, 1.74, 5.64], "O56": [10.64, 1.11, 10.55], "O57": [4.25, 10.2, 7.05], "O58": [8.82, 10.91, 9.17], "O59": [4.41, 8.71, 4.84], "O60": [7.68, 6.39, 6.2], "O61": [1.29, 9.88, 2.48], "O62": [11.31, 11.01, 8.44], "O63": [7.36, 8.97, 9.81], "O64": [6.49, 8.84, 6.5], "O65": [10.79, 8.93, 5.56], "O66": [0.68, 2.49, 9.22], "O67": [7.64, 2.49, 0.63], "O68": [10.43, 9.51, 2.14], "O69": [8.31, 6.04, 2.57], "O70": [6.32, 7.25, 3.83], "Si71": [7.95, 4.17, 11.35], "Si72": [6.58, 1.28, 0.72], "Si73": [6.5, 7.27, 6.83], "Si74": [11.42, 4.7, 5.72], "Si75": [4.72, 7.48, 3.86], "Si76": [5.26, 1.36, 10.18], "Si77": [3.51, 6.12, 2.35], "Si78": [9.15, 8.89, 1.35], "Si79": [1.83, 10.48, 3.87], "Si80": [2.94, 2.93, 6.01], "Si81": [4.4, 1.12, 4.25], "Si82": [6.09, 8.05, 9.62], "Si83": [3.78, 10.1, 8.61], "Si84": [0.57, 9.61, 8.66], "Si85": [5.26, 9.67, 5.84], "Si86": [3.96, 8.17, 10.79], "Si87": [9.54, 5.86, 1.53], "Si88": [7.63, 4.78, 6.4], "Si89": [11.87, 8.76, 2.27], "Si90": [5.44, 5.73, 11.47], "Si91": [0.53, 9.64, 5.71], "Si92": [7.81, 7.39, 3.3], "Si93": [6.11, 3.98, 9.0], "Si94": [10.92, 4.71, 10.96], "Si95": [0.54, 5.82, 3.02], "Si96": [-0.7, 3.27, 1.98], "Si97": [10.08, 0.9, 9.03], "Si98": [10.47, 7.53, 4.8], "Si99": [3.39, 5.48, 9.53], "Si100": [2.67, 10.72, 10.69], "Si101": [0.36, 1.9, 10.71], "Si102": [11.21, 7.77, 11.09], "Si103": [0.3, 2.05, 4.48], "Si104": [6.72, 1.08, 3.67], "Si105": [1.36, 3.61, 8.29], "Si106": [9.04, 2.97, 4.35], "Si107": [9.17, 3.78, 8.72], "Si108": [1.47, 6.44, 0.34], "Si109": [4.63, 5.24, 6.79], "Y110": [7.92, 10.36, 10.37]}}, "gap_in_hse06_ev": 5.61, "gap_in_r2scan_ev": 4.63, "levels": [{"charges": "0/−1", "above_valence_edge_in_hse06_ev": 1.31, "below_conduction_edge_in_hse06_ev": 4.3, "above_valence_edge_in_r2scan_ev": 0.75, "notes_on_hse06": ["Here the spin changes on the atoms beside the Y, and hardly on the Y itself."]}], "vertical_levels": [{"from_charge": "0", "to_charge": "−1", "above_valence_edge_in_hse06_ev": 2.87, "below_conduction_edge_in_hse06_ev": 2.73}], "states_in_hse06": [{"charge": "0", "unpaired_electrons": 1, "carriers": "on or beside the defect", "lowest_of_the_charges_tried_at_fermi_levels": "below 1.31 eV", "formation_energy_in_r2scan_ev": 3.95, "bonds_of_the_added_Y": "O at 2.00, O at 2.05, O at 2.08, N at 2.38, O at 2.69, O at 2.86 Å", "atoms_with_most_spin": [{"atom": "N19", "spin": 0.86, "from_the_added_atom_angstrom": 2.4, "bonds": "Si at 1.79, Si at 1.80, Y at 2.38 Å"}], "unpaired_electrons_tried_in_either_method": [1], "starts": {"HSE06": 4, "r²SCAN": 9}, "largest_force_ev_per_angstrom": 0.016, "relaxed_positions_of_atoms_that_moved_over_0.15_angstrom": {"N5": [9.81, 7.85, 12.2], "N8": [4.69, 8.79, 9.35], "N9": [9.24, 4.83, 0.28], "N12": [11.73, 7.42, 3.56], "N19": [6.8, 0.46, 10.58], "O23": [8.87, 4.65, 7.27], "O24": [6.65, 4.78, 0.54], "O25": [9.79, 2.55, 8.17], "O26": [8.95, 10.33, 0.78], "O28": [1.87, 9.22, 5.06], "O34": [9.01, 7.51, 4.42], "O35": [6.24, 6.87, 8.33], "O41": [11.21, 8.99, 9.91], "O42": [5.04, 6.6, 6.04], "O44": [0.68, 9.03, 7.27], "O46": [10.46, 4.63, 9.4], "O49": [5.17, 1.71, 0.31], "O52": [7.92, 8.74, 2.52], "O56": [10.54, 1.18, 10.32], "O58": [9.09, 11.04, 8.54], "O61": [1.49, 9.79, 2.6], "O62": [11.65, 11.27, 8.38], "O63": [7.59, 8.36, 9.75], "O67": [7.79, 2.43, 0.45], "O68": [10.6, 9.5, 2.52], "Si72": [6.74, 1.23, 0.67], "Si73": [6.37, 7.23, 6.78], "Si78": [9.26, 9.11, 1.7], "Si82": [6.12, 7.87, 9.61], "Si89": [12.02, 8.72, 2.42], "Si97": [10.22, 1.11, 8.69], "Si102": [11.23, 7.93, 11.22], "Si107": [9.2, 3.96, 8.65], "Y110": [8.72, 9.95, 10.23]}}, {"charge": "−1", "unpaired_electrons": 0, "lowest_of_the_charges_tried_at_fermi_levels": "above 1.31 eV", "formation_energy_in_r2scan_ev": 4.7, "correction_included_in_hse06_ev": 0.2, "bonds_of_the_added_Y": "O at 2.04, O at 2.05, O at 2.08, N at 2.14, O at 3.01 Å", "unpaired_electrons_tried_in_either_method": [0], "starts": {"HSE06": 2, "r²SCAN": 7}, "largest_force_ev_per_angstrom": 0.017, "relaxed_positions_of_atoms_that_moved_over_0.15_angstrom": {"N4": [2.23, 9.83, 9.24], "N5": [9.86, 7.73, 12.19], "N8": [4.76, 8.85, 9.38], "N12": [11.73, 7.42, 3.54], "O23": [8.9, 4.63, 7.31], "O25": [9.8, 2.48, 8.13], "O26": [9.1, 10.18, 0.56], "O28": [1.88, 9.21, 5.01], "O34": [9.0, 7.59, 4.39], "O35": [6.26, 6.91, 8.35], "O41": [11.3, 8.86, 9.85], "O44": [0.73, 9.02, 7.24], "O45": [1.41, 0.8, 11.08], "O52": [7.92, 8.7, 2.39], "O56": [10.51, 1.24, 10.3], "O58": [9.2, 10.94, 8.45], "O61": [1.45, 9.81, 2.57], "O62": [11.74, 11.24, 8.44], "O63": [7.67, 8.33, 9.79], "O68": [10.56, 9.45, 2.48], "Si78": [9.28, 9.02, 1.57], "Si82": [6.18, 7.9, 9.65], "Si89": [11.99, 8.71, 2.38], "Si97": [10.26, 1.04, 8.67], "Y110": [8.26, 10.25, 10.17]}}], "notes_on_the_results": {"warnings": ["HSE06 often shares a hole between two O in silica, as at five of our six sites of Al there, where spin resonance finds it on one."]}}